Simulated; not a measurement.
{"formula": "CaMg(CO3)2", "space_group": "R-3", "property": "Seebeck coefficient against doping and temperature", "of": {"carriers": "holes"}, "method": {"name": "Boltzmann equation at a constant relaxation time, on r²SCAN's bands with spin–orbit coupling", "program": "The DFT code and BoltzTraP2 26.3.1"}, "notes": ["BoltzTraP2 interpolated the bands from 315 k-points that symmetry leaves distinct, and misses further points near the edges by about 1 meV.", "Each mass is that of one parabolic band with as many holes and the same conductivity or Seebeck coefficient.", "While one sign of carrier conducts, the coefficient depends on how the relaxation time changes with energy, and not on its length. The second set of values has scattering in proportion to the density of states, which in doped crystals missed measurements by more, nearly always falling short, and sometimes had the wrong sign.", "Doping only moves the Fermi level in the static crystal's bands, which is crude at 10²¹ per cm³. Phonon drag and polarons are left out, and whether the crystal can be so doped or so heated isn't calculated.", "The remaining notes are on the crystal's structure and ground state.", "The gap in r²SCAN is typically 20 to 30% too narrow, by our tests."], "caution": "Some of these results are doubtful; see the notes after them.", "values": {"net_doping_per_cm3": [1e+18, 1e+19, 1e+20, 1e+21], "seebeck_coefficient_microvolt_per_K": {"300 K": [845, 646, 448, 248], "600 K": [882, 683, 485, 285], "900 K": [900, 702, 503, 303]}, "seebeck_coefficient_with_scattering_by_density_of_states_microvolt_per_K": {"300 K": [868, 670, 471, 270], "600 K": [892, 693, 495, 294], "900 K": [916, 717, 519, 319]}, "seebeck_coefficient_by_axis_microvolt_per_K": {"a": {"300 K": [845, 646, 448, 248], "600 K": [881, 683, 484, 284], "900 K": [899, 701, 502, 303]}, "c": {"300 K": [844, 646, 448, 249], "600 K": [931, 733, 534, 338], "900 K": [963, 765, 567, 368]}}, "conductivity_over_relaxation_time_1e18_per_ohm_m_s": {"300 K": [0.0051, 0.051, 0.51, 5.0], "600 K": [0.0044, 0.044, 0.44, 4.4], "900 K": [0.0039, 0.039, 0.39, 3.8]}, "conductivity_over_relaxation_time_by_axis_1e18_per_ohm_m_s": {"a": {"300 K": [0.0076, 0.076, 0.76, 7.5], "600 K": [0.0066, 0.066, 0.66, 6.5], "900 K": [0.0058, 0.058, 0.58, 5.7]}, "c": {"300 K": [0.0001, 0.001, 0.01, 0.098], "600 K": [0.00011, 0.0011, 0.011, 0.11], "900 K": [0.00012, 0.0012, 0.012, 0.12]}}, "fermi_level_below_the_valence_band_top_eV": {"300 K": [-0.21, -0.15, -0.09, -0.03], "600 K": [-0.45, -0.33, -0.21, -0.09], "900 K": [-0.7, -0.52, -0.34, -0.16]}, "conductivity_mass_in_electron_masses": {"300 K": [5.5, 5.5, 5.5, 5.6], "600 K": [6.3, 6.3, 6.3, 6.4], "900 K": [7.2, 7.2, 7.3, 7.4]}, "seebeck_mass_in_electron_masses": {"300 K": [15, 15, 15, 14], "600 K": [10, 10, 10, 9.7], "900 K": [7.8, 7.8, 7.7, 7.5]}, "highest_power_factor_over_relaxation_time_1e10_W_per_m_K2_s": {"300 K": 31, "600 K": 36, "900 K": 35}, "doping_at_that_power_factor_per_cm3": {"300 K": 1e+21, "600 K": 1e+21, "900 K": 1e+21}, "seebeck_coefficient_at_that_power_factor_microvolt_per_K": {"300 K": 248, "600 K": 285, "900 K": 303}, "gap_of_these_bands_eV": 5.87}, "structure": {"cell": {"a": 4.81, "c": 15.937}, "sites": [["Ca", "3a", 0, 0, 0], ["Mg", "3b", 0, 0, 0.5], ["C", "6c", 0, 0, 0.2427], ["O", "18f", 0.0342, 0.2826, 0.2437]], "relaxed_in": "r²SCAN", "starting_structure": "a measured one from the Crystallography Open Database"}, "ground_state": {"method": "r²SCAN", "program": "dft", "energy_above_hull_meV_per_atom": 0, "magnetic_order": "none"}, "notes_on_the_results": {"notes": ["The holes are so heavy that they may hop rather than move in bands, which the calculation assumes.", "The bands have a gap of 5.87 eV, against a gap of 5.87 eV without spin–orbit coupling.", "Within 0.3 eV of their top, the valence bands have maxima at the zone-boundary point k = (0.5, 0, 0.5) (3 valleys). Here k is in the reciprocal axes of the conventional cell. Valleys with a barrier of under 15 meV between them count as one.", "The values without an axis are for grains of all orientations side by side. It can conduct under 5% as well along c as it does at best, so the coefficient there is of little use.", "The highest power factor is sought among the dopings of 10¹⁷ to 10²¹ per cm³ that give the coefficient the carriers' own sign, and leave the Fermi level within 0.5 eV of the gap. At 300, 600 and 900 K it is still rising at one of those limits."], "on_the_method": {"known_error": "In our only tests with gaps over 1 eV in r²SCAN, on three oxides and TiCoSb, whose gaps reach 2.2 eV, it fell short of all 14 measured coefficients, typically by a third."}}, "run_times": {"this_property": ["r²SCAN+SOC single point with band energies, 2 runs (10 atoms, 98 k-points): 8 s (bands at 74 k-points) and 22 s (bands at 281 k-points) on 16 vCPUs (AMD EPYC).", "BoltzTraP2, band interpolation and Boltzmann transport (10 atoms, 9 bands, 315 irreducible k-points): 6 s on 4 vCPUs (AMD EPYC).", "BoltzTraP2, band interpolation and search for valleys (10 atoms, 9 bands, 315 irreducible k-points): 3 s on 4 vCPUs (AMD EPYC).", "Together these used 8.6 vCPU-minutes."]}}